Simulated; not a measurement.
{"formula": "NaMnI4", "space_group": "C2/m", "property": "plasma frequency and Fermi velocity", "method": {"name": "r²SCAN+U+rVV10 (U = 1.7 eV on Mn)", "program": "The DFT code and BoltzTraP2 26.3.1", "known_error": "In our tests on 28 metals, its plasma frequencies missed the measured ones by 13% in the median and were mostly too high, most of all in the magnets Fe and FeSn, at 1.7 and 2.6 times the measured."}, "notes": ["BoltzTraP2 interpolated the bands from 2181 irreducible k-points. The sums over the Fermi surface are at 300 K, without spin–orbit coupling. The plasma frequency is Drude's, unscreened. All electrons are taken to have one mean free path λ, which isn't calculated. Correlations that make electrons heavier are left out.", "These figures depend on the U, and this method can leave a real Mott insulator metallic.", "These are the figures of the magnetic order that is given, and can change much with that order.", "The remaining notes are on the crystal's structure and ground state.", "r²SCAN+U+rVV10 can choose the wrong magnetic order, or give one to a crystal that really has none."], "caution": "The crystal's structure or ground state is in some doubt; see the notes after the results.", "values": {"plasma_frequency_eV": 1.06, "rms_fermi_velocity_1e5_m_per_s": 1.98, "resistivity_times_mean_free_path_1e-16_ohm_m2": 97.5, "lowest_plasma_frequency_eV": 0.59, "highest_plasma_frequency_eV": 1.53, "resistivity_times_mean_free_path_along_best_axis_1e-16_ohm_m2": 52.8, "resistivity_times_mean_free_path_along_worst_axis_1e-16_ohm_m2": 246, "spin_polarisation_of_current_percent": 97}, "structure": {"cell": {"a": 14.433, "b": 4.241, "c": 7.641, "beta": 116.81}, "sites": [["Na", "2a", 0, 0, 0], ["Mn", "2d", 0, 0.5, 0.5], ["I", "4i", 0.1293, 0, 0.7622], ["I", "4i", 0.3756, 0, 0.6843]], "relaxed_in": "r²SCAN+U+rVV10 (U = 1.7 eV on Mn)", "starting_structure": "a calculated one from the Alexandria database"}, "ground_state": {"method": "r²SCAN+U+rVV10", "program": "dft", "energy_above_hull_meV_per_atom": 108, "magnetic_order": "ferromagnetic"}, "notes_on_the_results": {"notes": ["The plasma frequency is 1.53 eV at 2° from a, 0.81 along b and 0.59 at 2° from the normal to the ab plane, with a root mean square of 1.06.", "The resistivity times λ is 52.8 × 10⁻¹⁶ Ω m² at 6° from a, 129 along b and 246 at 6° from the normal to the ab plane, with a harmonic mean of 97.5.", "The mean plasma frequency is 1.05 eV for the majority spin and 0.13 eV for the minority spin, which add in squares. In these sums the two spins have 0.37 and 0.01 states per eV and atom, with root-mean-square velocities of 2.00 and 1.34 × 10⁵ m/s. With one relaxation time, the current's spin polarisation is 97%, in favour of the majority spin.", "The remaining notes are on the crystal's structure and ground state.", "The crystal comes out as a metal with its U, which suits insulators: a U favours moments, and an order of charges or orbitals that would open a gap can be missed.", "Spin–orbit coupling takes the ground state's density of states at the Fermi level from 0.41 to 0.63 per eV per atom. So large a change may come from a sharp peak, and is then unreliable."]}, "run_times": {"this_property": ["r²SCAN+U+rVV10 single point with band energies, 9 runs (6 atoms, 480 k-points, spin-polarised): from 13 s (bands at 112 k-points) to 50 s (bands at 770 k-points) on 16 vCPUs, summing to 3.7 min.", "BoltzTraP2, band interpolation and Boltzmann transport, 4 runs (6 atoms, 9 bands): from 3 s (112 irreducible k-points) to 39 s (2,181 irreducible k-points) on 4 vCPUs (AMD EPYC), summing to 52 s.", "Together these used 63 vCPU-minutes."]}}